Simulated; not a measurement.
{"formula": "RuBr3Cl", "space_group": "Cmcm", "property": "relaxed structure and formation energy", "method": {"name": "r²SCAN+rVV10", "program": "dft", "known_error": "On crystals of molecules or chains in our tests, it missed measured formation enthalpies by 0.07 eV per atom and volumes by 3% on average. Its competing phases and elements may have used any of our builds. Put on one zero, their energies agreed within 0.13 meV per atom in nine of ten, but about one magnetic run in fifty ended in another state."}, "notes": ["The hull is built from a list of measured and predicted phases of these elements, in the same method. Most of those were relaxed by a learned potential and then loosely by DFT, which in a few left the potential's cell as it was.", "In our tests the cohesive energies of 22 transition metals missed by 0.4 eV per atom on average, and a compound carries its elements' errors in proportion.", "A label such as Br1 counts that element's sites, in the structure's order.", "The formation energy is relative to hcp Ru, solid Br₂ and Cl₂ molecules.", "Our list of phases has no other structure of this formula, so none was compared.", "Its gap is called direct or indirect in the zone of the magnetic cell, which is twice as large as the crystal's primitive cell and folds its bands.", "Without a U, the gap in r²SCAN+rVV10 of a compound with moments on an open d shell can be several times too narrow.", "The calculation leaves out spin–orbit coupling, which is strong on Ru, and can change or remove the moments, and with them the order and any gap.", "r²SCAN+rVV10 can choose the wrong magnetic order, or give one to a crystal that really has none."], "caution": "Some of these results are doubtful; see the notes after them.", "values": {"formation_energy_eV_per_atom": -0.473, "energy_above_hull_meV_per_atom": 0, "cohesive_energy_eV_per_atom": 2.96, "band_gap_eV": 0.84, "gap_is_direct": false, "least_direct_gap_eV": 0.88, "density_g_per_cm3": 4.76, "volume_Å3_per_atom": 26.27, "magnetic_order": "antiferromagnetic", "kind_of_order_is_decided_in_this_method": true, "net_moment_μB_per_formula_unit": 0.0, "dimensions_of_bonding": 1, "is_polar": false, "nearest_neighbours_Å": {"Ru–Cl": 2.27, "Ru–Br": 2.4}, "neighbours": {"Ru": "1 Cl at 2.27 Å and 5 Br (1 at 2.40 and 4 at 2.52 Å) [RuClBr₅ octahedron, angles 85 to 95°]", "Br1": "1 Ru at 2.40 Å", "Br2": "2 Ru at 2.52 Å (95° apart)", "Cl": "1 Ru at 2.27 Å"}, "shortest_distances_of_other_pairs_Å": {"Ru–Ru": 3.71}, "lowest_mixture_of_other_formulas": [{"formula": "RuBr4", "space_group": "Pbca", "share_of_atoms": 0.5, "formation_energy_eV_per_atom": -0.344, "structure_is_by_analogy": true}, {"formula": "RuBr2Cl2", "space_group": "Cmmm", "share_of_atoms": 0.5, "formation_energy_eV_per_atom": -0.588, "structure_is_from": "Alexandria"}], "energy_above_that_mixture_meV_per_atom": -7}, "structure": {"cell": {"a": 8.76, "b": 8.086, "c": 7.417}, "sites": [["Ru", "4c", 0, 0.0015, 0.25], ["Br", "4c", 0, 0.2981, 0.25], ["Br", "8e", 0.1948, 0, 0], ["Cl", "4c", 0, 0.7205, 0.25]], "relaxed_in": "r²SCAN+rVV10", "before_relaxation": {"source": "a calculated one from the Alexandria database", "space_group": "Cmcm", "cell": {"a": 9.766, "b": 8.542, "c": 7.551}, "sites": [["Ru", "4c", 0, 0.0025, 0.25], ["Br", "4c", 0, 0.2859, 0.25], ["Br", "8e", 0.1744, 0, 0], ["Cl", "4c", 0, 0.735, 0.25]]}}, "notes_on_the_results": {"notes": ["DFT reaches this structure both by itself and after a learned potential has taken the relaxation's first steps. No distortion of lower symmetry was looked for, except any that an order of spins or orbitals brings, so the crystal may be unstable against one.", "Through its 5 Br and 1 Cl, Ru shares edges with 2 Ru.", "The strongest bonds, judged by their lengths, form chains, and the shortest contact between those is Br–Cl at 3.42 Å.", "In its magnetic order, a distortion shifts atoms by up to 0.01 Å, which is averaged out in the structure that is given."]}, "run_times": {"relaxation_and_ground_state": ["The learned potential PET-MAD, first guess at the structure, which DFT may not use (10 atoms): 15 s on 4 vCPUs (AMD EPYC).", "r²SCAN+rVV10 single point, 13 runs (10 atoms): from 9 s (54 k-points, light settings) to 22 s (60 k-points, spin-polarised, light settings) on 4 vCPUs (Intel Xeon), summing to 3.3 min.", "r²SCAN+rVV10 single point, 13 runs (spin-polarised): from 5 s (20 atoms, 32 k-points, light settings) to 23 s (40 atoms, 18 k-points, light settings) on 16 vCPUs, summing to 2.6 min.", "r²SCAN+rVV10 relaxation, 7 runs (spin-polarised): from 6 s (10 atoms, 36 k-points, 2 steps) to 32 s (20 atoms, 96 k-points, 4 steps) on 16 vCPUs (Intel Xeon), summing to 1.9 min.", "r²SCAN+rVV10 single point with band energies, 4 runs (20 atoms, 96 k-points, spin-polarised): from 30 s (bands at 108 k-points) to 43 s (bands at 40 k-points) on 16 vCPUs, summing to 2.3 min.", "Together these used 2.0 vCPU-hours."]}}